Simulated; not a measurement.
{"formula": "HoCd", "space_group": "Pm-3m", "property": "relaxed structure and formation energy", "method": {"name": "r²SCAN", "program": "our DFT code", "known_error": "On compounds of trivalent lanthanides with 4f in the core in our tests, it missed measured volumes by 1.5% and five formation enthalpies by 0.1 eV per atom on average. Its competing phases and elements may have used one too. Put on one zero, their energies agreed within 0.13 meV per atom in nine of ten, but about one magnetic run in fifty ended in another state."}, "notes": ["A learned potential took the relaxation's first steps, and DFT finished it. No distortion of lower symmetry was looked for, except any that an order of spins or orbitals brings, so the crystal may be unstable against one.", "The hull is built from a list of measured and predicted phases of these elements, in the same method. Most of those were relaxed by a learned potential and then loosely by DFT, which in a few left the potential's cell as it was.", "The states at the Fermi level are averaged over about 0.1 eV.", "Our list of phases has no other structure of this formula, so none was compared.", "Ho is calculated as trivalent, with its 4f electrons held in the core, so their moment and levels are left out. Its PAW file is pslibrary's, regenerated with an added f projector that was set by agreement with VASP."], "values": {"formation_energy_eV_per_atom": -0.375, "energy_above_hull_meV_per_atom": 0, "band_gap_eV": 0.0, "states_at_fermi_level_per_eV_per_atom": 0.81, "unenhanced_sommerfeld_coefficient_mJ_per_K2_per_mol_of_atoms": 1.91, "density_g_per_cm3": 9.08, "volume_Å3_per_atom": 25.36, "magnetic_order_without_4f_moments": "none", "dimensions_of_bonding": 3, "is_polar": false, "nearest_neighbours_Å": {"Ho–Cd": 3.21}, "neighbours": {"Ho": "8 Cd at 3.21 Å and 6 Ho at 3.70 Å", "Cd": "8 Ho at 3.21 Å and 6 Cd at 3.70 Å"}, "lowest_mixture_of_other_formulas": [{"formula": "Ho3Cd2", "space_group": "P4/mmm", "share_of_atoms": 0.625, "formation_energy_eV_per_atom": -0.281, "structure_is_from": "Alexandria"}, {"formula": "HoCd2", "space_group": "P6/mmm", "share_of_atoms": 0.375, "formation_energy_eV_per_atom": -0.361}], "energy_above_that_mixture_meV_per_atom": -64}, "structure": {"cell": {"a": 3.702}, "sites": [["Ho", "1a", 0, 0, 0], ["Cd", "1b", 0.5, 0.5, 0.5]], "relaxed_in": "r²SCAN", "before_relaxation": {"source": "a calculated one from the Materials Project", "space_group": "Pm-3m", "cell": {"a": 3.705}, "sites": [["Ho", "1a", 0, 0, 0], ["Cd", "1b", 0.5, 0.5, 0.5]]}}, "notes_on_the_results": {"notes": ["The formation energy is relative to hcp Ho (with weak ferromagnetic 5d moments in r²SCAN; another order or stacking of that metal may lie slightly lower) and hcp Cd.", "The relaxed crystal is itself among the listed phases, one from the Materials Project, and the Materials Project or the COD lists a sample in its space group.", "Formation energies here have false steps from one lanthanide to the next. The energy above the hull mostly cancels these steps. These calculations overstate the lanthanides' contraction. In our r²SCAN tests against measured cells, insulators' volumes were typically 2% too large with Pr or Nd and 1 to 2% too small with Dy to Tm, against 0.5% too large with Y, La or Lu.", "No lower state came from starting with parallel or opposed spins.", "In r²SCAN the crystal came out without moments, but a metal with much Ho can have a lower state with weak 5d moments, as the element has. Its formation energy, and any height above the hull, would then be slightly too high."]}, "run_times": {"relaxation_and_ground_state": ["The learned potential PET-OMat, first guess at the structure, which DFT may not use (2 atoms): 11 s on 4 vCPUs (AMD EPYC).", "Our DFT code, r²SCAN single point, 8 runs: from 4 s (2 atoms, 1,024 k-points, light settings) to 6 s (4 atoms, 512 k-points, spin-polarised, light settings) on 4 vCPUs (Intel Xeon), summing to 41 s.", "Our DFT code, r²SCAN relaxation (2 atoms, 2,048 k-points, 5 steps): 7 s on 4 vCPUs (Intel Xeon 6975P-C).", "Our DFT code, r²SCAN relaxation (2 atoms, 4,394 k-points, 7 steps): 7 s on 16 vCPUs (Intel Xeon).", "Our DFT code, r²SCAN single point with band energies (2 atoms, 864 k-points, bands at 146 k-points): 4 s on 4 vCPUs (AMD EPYC 9R45).", "Together these used 6.1 vCPU-minutes."]}}